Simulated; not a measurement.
{"material": "amorphous Ti₀.₈Al₀.₂O₁.₃₈N₀.₃₅ on GaN", "family": "amorphous insulators on GaN and silicon carbide", "design": {"channel": "GaN", "host": "Ti", "guest": "Al", "share": 0.2, "nitrogen": 0.2}, "what": "one periodic stack of partly crystallised Ti₀.₈Al₀.₂O₁.₃₈N₀.₃₅ and GaN(0001), with two interfaces", "formula": "Al9Ga120Ti36H18N137O69", "method": "Quenched from the melt with the learned potential PET-MAD, and partly relaxed in r²SCAN with the channel's inner planes held. The barriers use this stack's line-up, HSE06 edges for the channel, and dielectric-dependent PBE0 edges for the vibrating glass. The channel is two mirrored halves, whose backs are capped with hydrogen and face each other across a gap.", "check_against_measurements": {"summary": "Barriers for holes were compared with 18 photoemission values from three groups, mostly of simple oxides on GaN. A change of insulator within one group's values was 0.63 eV off, against 1.03 eV for predicting no change, but among the metal oxides alone it was hardly better than predicting no change. Barriers for electrons failed the same check (1.6 eV off, no better than no change), and oxynitrides, the interface's own dipole and the other properties are unchecked.", "properties": {"barrier for holes": {"bar": "missed, with an error in a change of 0.63 eV, where 0.5 was allowed and predicting no change gives 1.03", "least_change_taken_as_resolved": "0.65 eV"}}, "failed": {"barrier for electrons": "an error in a change of 1.63 eV, against a bar of 0.50 and 1.60 for predicting no change"}}, "known_limit": "Against 12 measured cases on GaN and SiC, ten of this method's conduction edges were within about 0.8 eV, as often high as low. MgO's was about 3 eV too low, and that of an oxide of Al and Ti 1.5 eV too high. So a change in the barrier for electrons between insulators was no better than predicting none.", "caveats": ["By our own rule, a cell is partly crystallised if its cations' strongest Bragg peak is over half a perfect crystal's. Glassy ones have 0.15 to 0.4 of it, and some lie between.", "The hybrid's gaps of these glasses can miss those of real films by about 2 eV either way. Silica's is 9.9 eV against a measured 8.9 (Afanas'ev and Stesmans, 2000), and MgO's barriers on GaN are 2.3 eV for holes and 0.1 for electrons, against a measured 1.2 and 2.8 (Supardan and colleagues, 2019)."], "why_null": "On GaN, this method put the conduction edge about 3 eV too low for MgO, and 1.5 eV too high for an oxide of Al and Ti, so it gives no barrier for electrons for insulators like those.", "against_photoemission": "This very pair wasn't compared. In the check's TiO₂ on GaN, the insulator's conduction edge over the channel's valence edge is 0.53 eV above one group's measured value, and the barrier for holes is 0.34 eV above one group's measured value. Nitrogen moves the valence edge, and this design may miss by another amount.", "quench_ps": 14.1, "partly_crystallised": true, "strongest_bragg_peak_of_the_cations": 0.598, "barriers_ev": {"electrons": null, "holes": 0.218}, "r2scan_gap_at_one_k_point_ev": 2.12, "largest_force_left_ev_angstrom": 0.117, "structure_from_learned_potential": {"lattice_angstrom": [[9.567, 5.524, 0.0], [-9.567, 5.524, 0.0], [0.0, 0.0, 45.562]], "sites_fractional": [["Ga", 0.9981, 0.5053, 0.6154], ["Ga", 0.1629, 0.837, 0.6128], ["Ga", 0.9966, 0.004, 0.6122], ["Ga", 0.1662, 0.3374, 0.6162], ["Ga", 0.3302, 0.6685, 0.6165], ["Ga", 0.3294, 0.1701, 0.6171], ["Ga", 0.4968, 0.5034, 0.6162], ["Ga", 0.6649, 0.8367, 0.6158], ["Ga", 0.4939, 0.0052, 0.6176], ["Ga", 0.6623, 0.3386, 0.6166], ["Ga", 0.8294, 0.6699, 0.6145], ["Ga", 0.8245, 0.1695, 0.6198], ["N", 0.1662, 0.6698, 0.6014], ["N", 0.3295, 0.0048, 0.601], ["N", 0.1644, 0.1708, 0.6014], ["N", 0.3316, 0.5042, 0.6011], ["N", 0.4972, 0.8378, 0.6033], ["N", 0.4956, 0.3358, 0.602], ["N", 0.6634, 0.67, 0.6012], ["N", 0.8267, 0.0064, 0.6022], ["N", 0.6621, 0.1706, 0.603], ["N", 0.8315, 0.5041, 0.6013], ["N", 0.995, 0.8348, 0.6002], ["N", 0.9943, 0.3333, 0.6034], ["Ga", 0.1671, 0.6666, 0.5586], ["Ga", 0.3338, 0.0015, 0.5587], ["Ga", 0.1677, 0.168, 0.5587], ["Ga", 0.3334, 0.5006, 0.5588], ["Ga", 0.4993, 0.834, 0.5596], ["Ga", 0.4995, 0.3334, 0.5592], ["Ga", 0.6659, 0.6668, 0.5586], ["Ga", 0.8314, 0.0014, 0.559], ["Ga", 0.6665, 0.1671, 0.5598], ["Ga", 0.833, 0.5001, 0.5587], ["Ga", 0.9991, 0.8329, 0.5578], ["Ga", 0.9987, 0.3323, 0.5598], ["N", 0.0, 0.5, 0.5448], ["N", 0.1667, 0.8333, 0.5448], ["N", 0.0, 0.0, 0.5448], ["N", 0.1667, 0.3333, 0.5448], ["N", 0.3333, 0.6667, 0.5448], ["N", 0.3333, 0.1667, 0.5448], ["N", 0.5, 0.5, 0.5448], ["N", 0.6667, 0.8333, 0.5448], ["N", 0.5, 0.0, 0.5448], ["N", 0.6667, 0.3333, 0.5448], ["N", 0.8333, 0.6667, 0.5448], ["N", 0.8333, 0.1667, 0.5448], ["Ga", 0.0, 0.5, 0.5018], ["Ga", 0.1667, 0.8333, 0.5018], ["Ga", 0.0, 0.0, 0.5018], ["Ga", 0.1667, 0.3333, 0.5018], ["Ga", 0.3333, 0.6667, 0.5018], ["Ga", 0.3333, 0.1667, 0.5018], ["Ga", 0.5, 0.5, 0.5018], ["Ga", 0.6667, 0.8333, 0.5018], ["Ga", 0.5, 0.0, 0.5018], ["Ga", 0.6667, 0.3333, 0.5018], ["Ga", 0.8333, 0.6667, 0.5018], ["Ga", 0.8333, 0.1667, 0.5018], ["N", 0.1667, 0.6667, 0.4878], ["N", 0.3333, 1.0, 0.4878], ["N", 0.1667, 0.1667, 0.4878], ["N", 0.3333, 0.5, 0.4878], ["N", 0.5, 0.8333, 0.4878], ["N", 0.5, 0.3333, 0.4878], ["N", 0.6667, 0.6667, 0.4878], ["N", 0.8333, 1.0, 0.4878], ["N", 0.6667, 0.1667, 0.4878], ["N", 0.8333, 0.5, 0.4878], ["N", 0.0, 0.8333, 0.4878], ["N", 1.0, 0.3333, 0.4878], ["Ga", 0.1667, 0.6667, 0.4448], ["Ga", 0.3333, 1.0, 0.4448], ["Ga", 0.1667, 0.1667, 0.4448], ["Ga", 0.3333, 0.5, 0.4448], ["Ga", 0.5, 0.8333, 0.4448], ["Ga", 0.5, 0.3333, 0.4448], ["Ga", 0.6667, 0.6667, 0.4448], ["Ga", 0.8333, 1.0, 0.4448], ["Ga", 0.6667, 0.1667, 0.4448], ["Ga", 0.8333, 0.5, 0.4448], ["Ga", 0.0, 0.8333, 0.4448], ["Ga", 1.0, 0.3333, 0.4448], ["N", 0.0, 0.5, 0.4308], ["N", 0.1667, 0.8333, 0.4308], ["N", 0.0, 0.0, 0.4308], ["N", 0.1667, 0.3333, 0.4308], ["N", 0.3333, 0.6667, 0.4308], ["N", 0.3333, 0.1667, 0.4308], ["N", 0.5, 0.5, 0.4308], ["N", 0.6667, 0.8333, 0.4308], ["N", 0.5, 0.0, 0.4308], ["N", 0.6667, 0.3333, 0.4308], ["N", 0.8333, 0.6667, 0.4308], ["N", 0.8333, 0.1667, 0.4308], ["Ga", 0.0, 0.5, 0.3878], ["Ga", 0.1667, 0.8333, 0.3878], ["Ga", 0.0, 0.0, 0.3878], ["Ga", 0.1667, 0.3333, 0.3878], ["Ga", 0.3333, 0.6667, 0.3878], ["Ga", 0.3333, 0.1667, 0.3878], ["Ga", 0.5, 0.5, 0.3878], ["Ga", 0.6667, 0.8333, 0.3878], ["Ga", 0.5, 0.0, 0.3878], ["Ga", 0.6667, 0.3333, 0.3878], ["Ga", 0.8333, 0.6667, 0.3878], ["Ga", 0.8333, 0.1667, 0.3878], ["N", 0.1667, 0.6667, 0.3738], ["N", 0.3333, 1.0, 0.3738], ["N", 0.1667, 0.1667, 0.3738], ["N", 0.3333, 0.5, 0.3738], ["N", 0.5, 0.8333, 0.3738], ["N", 0.5, 0.3333, 0.3738], ["N", 0.6667, 0.6667, 0.3738], ["N", 0.8333, 1.0, 0.3738], ["N", 0.6667, 0.1667, 0.3738], ["N", 0.8333, 0.5, 0.3738], ["N", 0.0, 0.8333, 0.3738], ["N", 1.0, 0.3333, 0.3738], ["H", 0.3333, 1.0, 0.3514], ["H", 0.1667, 0.1667, 0.3514], ["H", 0.3333, 0.5, 0.3514], ["H", 0.5, 0.8333, 0.3514], ["H", 0.6667, 0.6667, 0.3514], ["H", 0.6667, 0.1667, 0.3514], ["H", 0.8333, 0.5, 0.3514], ["H", 0.0, 0.8333, 0.3514], ["H", 1.0, 0.3333, 0.3514], ["Ga", 0.9965, 0.4944, 0.0014], ["Ga", 0.1641, 0.83, 0.0005], ["Ga", 0.9998, 0.997, 0.9996], ["Ga", 0.1679, 0.3304, 0.0013], ["Ga", 0.3296, 0.6625, 0.9989], ["Ga", 0.3337, 0.1663, 0.9966], ["Ga", 0.4981, 0.4979, 0.0008], ["Ga", 0.6669, 0.8295, 0.999], ["Ga", 0.495, 0.9967, 0.9992], ["Ga", 0.6656, 0.3309, 0.0009], ["Ga", 0.8345, 0.6656, 0.0031], ["Ga", 0.8318, 0.1614, 0.0017], ["N", 0.1639, 0.6629, 0.014], ["N", 0.3298, 0.9993, 0.0136], ["N", 0.167, 0.1632, 0.0136], ["N", 0.3322, 0.499, 0.0147], ["N", 0.4988, 0.8303, 0.0123], ["N", 0.4979, 0.3304, 0.0138], ["N", 0.6652, 0.6645, 0.0144], ["N", 0.8318, 0.9949, 0.0144], ["N", 0.6642, 0.1623, 0.0136], ["N", 0.8319, 0.4961, 0.0154], ["N", 0.0007, 0.8331, 0.0153], ["N", 0.9993, 0.3292, 0.0146], ["Ga", 0.1667, 0.6665, 0.0569], ["Ga", 0.3328, 0.0007, 0.0564], ["Ga", 0.1673, 0.1658, 0.0565], ["Ga", 0.3333, 0.5003, 0.0571], ["Ga", 0.5, 0.8329, 0.0561], ["Ga", 0.499, 0.3324, 0.0566], ["Ga", 0.6661, 0.6666, 0.0572], ["Ga", 0.8334, 0.9988, 0.057], ["Ga", 0.666, 0.1659, 0.0568], ["Ga", 0.8332, 0.4993, 0.0577], ["Ga", 0.0008, 0.834, 0.0575], ["Ga", 0.0003, 0.3329, 0.0574], ["N", 0.0, 0.5, 0.0711], ["N", 0.1667, 0.8333, 0.0711], ["N", 0.0, 0.0, 0.0711], ["N", 0.1667, 0.3333, 0.0711], ["N", 0.3333, 0.6667, 0.0711], ["N", 0.3333, 0.1667, 0.0711], ["N", 0.5, 0.5, 0.0711], ["N", 0.6667, 0.8333, 0.0711], ["N", 0.5, 0.0, 0.0711], ["N", 0.6667, 0.3333, 0.0711], ["N", 0.8333, 0.6667, 0.0711], ["N", 0.8333, 0.1667, 0.0711], ["Ga", 0.0, 0.5, 0.114], ["Ga", 0.1667, 0.8333, 0.114], ["Ga", 0.0, 0.0, 0.114], ["Ga", 0.1667, 0.3333, 0.114], ["Ga", 0.3333, 0.6667, 0.114], ["Ga", 0.3333, 0.1667, 0.114], ["Ga", 0.5, 0.5, 0.114], ["Ga", 0.6667, 0.8333, 0.114], ["Ga", 0.5, 0.0, 0.114], ["Ga", 0.6667, 0.3333, 0.114], ["Ga", 0.8333, 0.6667, 0.114], ["Ga", 0.8333, 0.1667, 0.114], ["N", 0.1667, 0.6667, 0.1281], ["N", 0.3333, 1.0, 0.1281], ["N", 0.1667, 0.1667, 0.1281], ["N", 0.3333, 0.5, 0.1281], ["N", 0.5, 0.8333, 0.1281], ["N", 0.5, 0.3333, 0.1281], ["N", 0.6667, 0.6667, 0.1281], ["N", 0.8333, 1.0, 0.1281], ["N", 0.6667, 0.1667, 0.1281], ["N", 0.8333, 0.5, 0.1281], ["N", 0.0, 0.8333, 0.1281], ["N", 1.0, 0.3333, 0.1281], ["Ga", 0.1667, 0.6667, 0.171], ["Ga", 0.3333, 1.0, 0.171], ["Ga", 0.1667, 0.1667, 0.171], ["Ga", 0.3333, 0.5, 0.171], ["Ga", 0.5, 0.8333, 0.171], ["Ga", 0.5, 0.3333, 0.171], ["Ga", 0.6667, 0.6667, 0.171], ["Ga", 0.8333, 1.0, 0.171], ["Ga", 0.6667, 0.1667, 0.171], ["Ga", 0.8333, 0.5, 0.171], ["Ga", 0.0, 0.8333, 0.171], ["Ga", 1.0, 0.3333, 0.171], ["N", 0.0, 0.5, 0.1851], ["N", 0.1667, 0.8333, 0.1851], ["N", 0.0, 0.0, 0.1851], ["N", 0.1667, 0.3333, 0.1851], ["N", 0.3333, 0.6667, 0.1851], ["N", 0.3333, 0.1667, 0.1851], ["N", 0.5, 0.5, 0.1851], ["N", 0.6667, 0.8333, 0.1851], ["N", 0.5, 0.0, 0.1851], ["N", 0.6667, 0.3333, 0.1851], ["N", 0.8333, 0.6667, 0.1851], ["N", 0.8333, 0.1667, 0.1851], ["Ga", 0.0, 0.5, 0.228], ["Ga", 0.1667, 0.8333, 0.228], ["Ga", 0.0, 0.0, 0.228], ["Ga", 0.1667, 0.3333, 0.228], ["Ga", 0.3333, 0.6667, 0.228], ["Ga", 0.3333, 0.1667, 0.228], ["Ga", 0.5, 0.5, 0.228], ["Ga", 0.6667, 0.8333, 0.228], ["Ga", 0.5, 0.0, 0.228], ["Ga", 0.6667, 0.3333, 0.228], ["Ga", 0.8333, 0.6667, 0.228], ["Ga", 0.8333, 0.1667, 0.228], ["N", 0.1667, 0.6667, 0.2421], ["N", 0.3333, 1.0, 0.2421], ["N", 0.1667, 0.1667, 0.2421], ["N", 0.3333, 0.5, 0.2421], ["N", 0.5, 0.8333, 0.2421], ["N", 0.5, 0.3333, 0.2421], ["N", 0.6667, 0.6667, 0.2421], ["N", 0.8333, 1.0, 0.2421], ["N", 0.6667, 0.1667, 0.2421], ["N", 0.8333, 0.5, 0.2421], ["N", 0.0, 0.8333, 0.2421], ["N", 1.0, 0.3333, 0.2421], ["H", 0.3333, 1.0, 0.2644], ["H", 0.1667, 0.1667, 0.2644], ["H", 0.3333, 0.5, 0.2644], ["H", 0.5, 0.8333, 0.2644], ["H", 0.6667, 0.6667, 0.2644], ["H", 0.6667, 0.1667, 0.2644], ["H", 0.8333, 0.5, 0.2644], ["H", 0.0, 0.8333, 0.2644], ["H", 1.0, 0.3333, 0.2644], ["N", 0.0128, 0.5267, 0.6575], ["O", 0.0075, 0.1722, 0.9191], ["Ti", 0.0584, 0.1387, 0.8343], ["Ti", 0.3028, 0.9996, 0.6742], ["O", 0.159, 0.5848, 0.8655], ["O", 0.1954, 0.0499, 0.7375], ["O", 0.9849, 0.4678, 0.8167], ["O", 0.7275, 0.6673, 0.7135], ["Ti", 0.1698, 0.6762, 0.9325], ["O", 0.995, 0.754, 0.8652], ["O", 0.2639, 0.9477, 0.7824], ["O", 0.4851, 0.6228, 0.9145], ["Ti", 0.5511, 0.7751, 0.7997], ["O", 0.1475, 0.8101, 0.9595], ["Ti", 0.3323, 0.4415, 0.813], ["O", 0.747, 0.1867, 0.8517], ["O", 0.9452, 0.9597, 0.8645], ["O", 0.4906, 0.1615, 0.912], ["O", 0.5793, 0.7225, 0.7611], ["O", 0.8757, 0.3065, 0.9093], ["O", 0.8771, 0.072, 0.8173], ["O", 0.157, 0.9934, 0.9122], ["O", 0.1504, 0.8447, 0.6535], ["O", 0.1098, 0.6152, 0.7628], ["O", 0.8312, 0.7815, 0.9152], ["Ti", 0.0486, 0.6265, 0.8457], ["N", 0.1964, 0.3643, 0.6575], ["Ti", 0.8333, 0.9946, 0.9379], ["O", 0.2886, 0.3446, 0.912], ["O", 0.3721, 0.4552, 0.7558], ["O", 0.4871, 0.5144, 0.9605], ["Ti", 0.1846, 0.4319, 0.8766], ["O", 0.8508, 0.1509, 0.961], ["N", 0.6775, 0.4948, 0.917], ["N", 0.8562, 0.5373, 0.7018], ["O", 0.9596, 0.9813, 0.6517], ["O", 0.5105, 0.4193, 0.7077], ["O", 0.5162, 0.1916, 0.7611], ["Ti", 0.0147, 0.9528, 0.7334], ["Ti", 0.8149, 0.5976, 0.8838], ["N", 0.4594, 0.0113, 0.6579], ["Al", 0.8158, 0.3538, 0.8328], ["N", 0.4925, 0.1095, 0.8192], ["O", 0.1562, 0.7393, 0.7047], ["Al", 0.3288, 0.502, 0.9381], ["O", 0.9809, 0.7846, 0.7554], ["Ti", 0.6332, 0.0704, 0.8181], ["N", 0.0333, 0.2663, 0.8624], ["Ti", 0.7152, 0.2487, 0.7503], ["O", 0.2035, 0.1452, 0.8593], ["Ti", 0.3364, 0.9189, 0.8217], ["Ti", 0.8603, 0.1741, 0.8828], ["O", 0.8942, 0.0059, 0.7058], ["Ti", 0.6335, 0.6427, 0.9316], ["O", 0.964, 0.4617, 0.9605], ["Al", 0.2225, 0.6844, 0.7329], ["O", 0.4892, 0.8807, 0.8261], ["O", 0.6922, 0.2395, 0.7079], ["Ti", 0.5222, 0.2764, 0.8], ["Ti", 0.8468, 0.8597, 0.6759], ["O", 0.3787, 0.6214, 0.8022], ["O", 0.1503, 0.7507, 0.816], ["Ti", 0.1331, 0.9716, 0.8698], ["O", 0.9822, 0.6331, 0.9195], ["Ti", 0.5543, 0.8499, 0.7376], ["Ti", 0.8372, 0.0791, 0.7779], ["Ti", 0.2073, 0.3865, 0.7382], ["O", 0.4024, 0.0394, 0.7116], ["Al", 0.5614, 0.0784, 0.6913], ["O", 0.2962, 0.6342, 0.959], ["O", 0.0749, 0.3499, 0.7671], ["Ti", 0.9899, 0.8303, 0.9376], ["Ti", 0.548, 0.5648, 0.7365], ["O", 0.6348, 0.9829, 0.7075], ["Al", 0.0657, 0.8248, 0.7929], ["O", 0.3358, 0.6566, 0.6582], ["O", 0.176, 0.2635, 0.8083], ["N", 0.7226, 0.6237, 0.8543], ["O", 0.6959, 0.7705, 0.8162], ["O", 0.6776, 0.3534, 0.9606], ["Ti", 0.9915, 0.4494, 0.7766], ["N", 0.8352, 0.1807, 0.7427], ["O", 0.6618, 0.8153, 0.6579], ["Ti", 0.9948, 0.3207, 0.9381], ["O", 0.2159, 0.2775, 0.711], ["O", 0.8354, 0.438, 0.7549], ["Ti", 0.8333, 0.6155, 0.7386], ["O", 0.1631, 0.4867, 0.9179], ["N", 0.6379, 0.9609, 0.7777], ["N", 0.9958, 0.9797, 0.9578], ["O", 0.2261, 0.5397, 0.7161], ["O", 0.6916, 0.8325, 0.9578], ["O", 0.7905, 0.1746, 0.6613], ["Ti", 0.1484, 0.4801, 0.6759], ["Al", 0.4964, 0.6742, 0.6713], ["Ti", 0.0156, 0.6948, 0.6799], ["O", 0.8898, 0.6898, 0.8084], ["O", 0.3843, 0.8212, 0.7441], ["N", 0.4855, 0.4222, 0.809], ["O", 0.5081, 0.6913, 0.71], ["Al", 0.5405, 0.3138, 0.9337], ["O", 0.175, 0.3349, 0.9603], ["Al", 0.3474, 0.0444, 0.749], ["O", 0.8665, 0.4809, 0.8627], ["Ti", 0.3628, 0.0146, 0.9315], ["O", 0.2881, 0.8239, 0.9139], ["N", 0.6958, 0.3938, 0.8133], ["Ti", 0.8684, 0.8157, 0.8376], ["Ti", 0.6634, 0.5125, 0.6789], ["O", 0.7782, 0.2281, 0.7939], ["O", 0.4633, 0.9977, 0.9598], ["O", 0.9823, 0.335, 0.6971], ["N", 0.5035, 0.5146, 0.6583], ["Ti", 0.8384, 0.3847, 0.6783], ["O", 0.9842, 0.8384, 0.6986], ["O", 0.7592, 0.0066, 0.9034], ["Ti", 0.687, 0.5577, 0.8143], ["O", 0.9363, 0.0033, 0.7625], ["O", 0.6753, 0.5477, 0.7622], ["Al", 0.831, 0.509, 0.9434], ["O", 0.8486, 0.6617, 0.963], ["Ti", 0.1937, 0.1847, 0.9316], ["Ti", 0.8433, 0.1427, 0.7028], ["N", 0.6868, 0.3811, 0.6575], ["O", 0.3232, 0.466, 0.8527], ["N", 0.3465, 0.1861, 0.9542], ["O", 0.8273, 0.6846, 0.6563], ["N", 0.3149, 0.1693, 0.6597], ["O", 0.2764, 0.9419, 0.8563], ["Ti", 0.3359, 0.3297, 0.6776], ["O", 0.0495, 0.9444, 0.8183]]}, "structure_after_r2scan": {"lattice_angstrom": [[9.567, 5.524, 0.0], [-9.567, 5.524, 0.0], [0.0, 0.0, 45.562]], "sites_fractional": [["Ga", 0.0022, 0.5036, 0.6155], ["Ga", 0.1671, 0.8359, 0.6128], ["Ga", 0.0005, 0.0028, 0.612], ["Ga", 0.1708, 0.3371, 0.6159], ["Ga", 0.3354, 0.6677, 0.6169], ["Ga", 0.3335, 0.1694, 0.6166], ["Ga", 0.5014, 0.5027, 0.6159], ["Ga", 0.6698, 0.8358, 0.6159], ["Ga", 0.4988, 0.0044, 0.6177], ["Ga", 0.6667, 0.3375, 0.6165], ["Ga", 0.8339, 0.669, 0.6145], ["Ga", 0.8291, 0.1687, 0.6196], ["N", 0.1708, 0.6692, 0.6016], ["N", 0.3339, 0.0039, 0.6011], ["N", 0.1682, 0.1699, 0.6013], ["N", 0.3361, 0.504, 0.6009], ["N", 0.5019, 0.8373, 0.6034], ["N", 0.5, 0.3351, 0.6018], ["N", 0.6684, 0.6698, 0.6011], ["N", 0.8311, 0.0054, 0.6022], ["N", 0.6663, 0.1697, 0.6028], ["N", 0.8358, 0.5035, 0.6013], ["N", 0.9994, 0.834, 0.6002], ["N", 0.9986, 0.3324, 0.6031], ["Ga", 0.1676, 0.6664, 0.5587], ["Ga", 0.3344, 0.0015, 0.5587], ["Ga", 0.1681, 0.1681, 0.5586], ["Ga", 0.334, 0.5007, 0.5588], ["Ga", 0.4999, 0.8339, 0.5597], ["Ga", 0.5001, 0.3336, 0.5592], ["Ga", 0.6665, 0.6668, 0.5587], ["Ga", 0.8318, 0.0013, 0.559], ["Ga", 0.6668, 0.1671, 0.5598], ["Ga", 0.8335, 0.5002, 0.5588], ["Ga", 0.9995, 0.8327, 0.5578], ["Ga", 0.9992, 0.3322, 0.5598], ["N", 0.0, 0.5, 0.5448], ["N", 0.1667, 0.8333, 0.5448], ["N", 0.0, 0.0, 0.5448], ["N", 0.1667, 0.3333, 0.5448], ["N", 0.3333, 0.6667, 0.5448], ["N", 0.3333, 0.1667, 0.5448], ["N", 0.5, 0.5, 0.5448], ["N", 0.6667, 0.8333, 0.5448], ["N", 0.5, 0.0, 0.5448], ["N", 0.6667, 0.3333, 0.5448], ["N", 0.8333, 0.6667, 0.5448], ["N", 0.8333, 0.1667, 0.5448], ["Ga", 0.0, 0.5, 0.5018], ["Ga", 0.1667, 0.8333, 0.5018], ["Ga", 0.0, 0.0, 0.5018], ["Ga", 0.1667, 0.3333, 0.5018], ["Ga", 0.3333, 0.6667, 0.5018], ["Ga", 0.3333, 0.1667, 0.5018], ["Ga", 0.5, 0.5, 0.5018], ["Ga", 0.6667, 0.8333, 0.5018], ["Ga", 0.5, 0.0, 0.5018], ["Ga", 0.6667, 0.3333, 0.5018], ["Ga", 0.8333, 0.6667, 0.5018], ["Ga", 0.8333, 0.1667, 0.5018], ["N", 0.1667, 0.6667, 0.4878], ["N", 0.3333, 1.0, 0.4878], ["N", 0.1667, 0.1667, 0.4878], ["N", 0.3333, 0.5, 0.4878], ["N", 0.5, 0.8333, 0.4878], ["N", 0.5, 0.3333, 0.4878], ["N", 0.6667, 0.6667, 0.4878], ["N", 0.8333, 1.0, 0.4878], ["N", 0.6667, 0.1667, 0.4878], ["N", 0.8333, 0.5, 0.4878], ["N", 0.0, 0.8333, 0.4878], ["N", 1.0, 0.3333, 0.4878], ["Ga", 0.1667, 0.6667, 0.4448], ["Ga", 0.3333, 1.0, 0.4448], ["Ga", 0.1667, 0.1667, 0.4448], ["Ga", 0.3333, 0.5, 0.4448], ["Ga", 0.5, 0.8333, 0.4448], ["Ga", 0.5, 0.3333, 0.4448], ["Ga", 0.6667, 0.6667, 0.4448], ["Ga", 0.8333, 1.0, 0.4448], ["Ga", 0.6667, 0.1667, 0.4448], ["Ga", 0.8333, 0.5, 0.4448], ["Ga", 0.0, 0.8333, 0.4448], ["Ga", 1.0, 0.3333, 0.4448], ["N", 0.0, 0.5, 0.4308], ["N", 0.1667, 0.8333, 0.4308], ["N", 0.0, 0.0, 0.4308], ["N", 0.1667, 0.3333, 0.4308], ["N", 0.3333, 0.6667, 0.4308], ["N", 0.3333, 0.1667, 0.4308], ["N", 0.5, 0.5, 0.4308], ["N", 0.6667, 0.8333, 0.4308], ["N", 0.5, 0.0, 0.4308], ["N", 0.6667, 0.3333, 0.4308], ["N", 0.8333, 0.6667, 0.4308], ["N", 0.8333, 0.1667, 0.4308], ["Ga", 0.0, 0.5, 0.3878], ["Ga", 0.1667, 0.8333, 0.3878], ["Ga", 0.0, 0.0, 0.3878], ["Ga", 0.1667, 0.3333, 0.3878], ["Ga", 0.3333, 0.6667, 0.3878], ["Ga", 0.3333, 0.1667, 0.3878], ["Ga", 0.5, 0.5, 0.3878], ["Ga", 0.6667, 0.8333, 0.3878], ["Ga", 0.5, 0.0, 0.3878], ["Ga", 0.6667, 0.3333, 0.3878], ["Ga", 0.8333, 0.6667, 0.3878], ["Ga", 0.8333, 0.1667, 0.3878], ["N", 0.1667, 0.6667, 0.3738], ["N", 0.3333, 1.0, 0.3738], ["N", 0.1667, 0.1667, 0.3738], ["N", 0.3333, 0.5, 0.3738], ["N", 0.5, 0.8333, 0.3738], ["N", 0.5, 0.3333, 0.3738], ["N", 0.6667, 0.6667, 0.3738], ["N", 0.8333, 1.0, 0.3738], ["N", 0.6667, 0.1667, 0.3738], ["N", 0.8333, 0.5, 0.3738], ["N", 0.0, 0.8333, 0.3738], ["N", 1.0, 0.3333, 0.3738], ["H", 0.3333, 1.0, 0.3514], ["H", 0.1667, 0.1667, 0.3514], ["H", 0.3333, 0.5, 0.3514], ["H", 0.5, 0.8333, 0.3514], ["H", 0.6667, 0.6667, 0.3514], ["H", 0.6667, 0.1667, 0.3514], ["H", 0.8333, 0.5, 0.3514], ["H", 0.0, 0.8333, 0.3514], ["H", 1.0, 0.3333, 0.3514], ["Ga", 0.9972, 0.4943, 0.0011], ["Ga", 0.1647, 0.8296, 0.0005], ["Ga", 0.0014, 0.998, 0.9999], ["Ga", 0.1683, 0.3306, 0.0013], ["Ga", 0.3301, 0.6626, 0.9991], ["Ga", 0.335, 0.167, 0.9965], ["Ga", 0.499, 0.4982, 0.0006], ["Ga", 0.6672, 0.8305, 0.9992], ["Ga", 0.4952, 0.9966, 0.9992], ["Ga", 0.6665, 0.3309, 0.0008], ["Ga", 0.8348, 0.6657, 0.0029], ["Ga", 0.8325, 0.1608, 0.0011], ["N", 0.1644, 0.6627, 0.0141], ["N", 0.3303, 0.9994, 0.0135], ["N", 0.1689, 0.1643, 0.0137], ["N", 0.3331, 0.4989, 0.0146], ["N", 0.499, 0.8305, 0.0125], ["N", 0.4992, 0.3311, 0.0137], ["N", 0.6659, 0.6648, 0.0143], ["N", 0.833, 0.995, 0.0144], ["N", 0.665, 0.1622, 0.0134], ["N", 0.8328, 0.4965, 0.0152], ["N", 0.0012, 0.8328, 0.0152], ["N", 0.9999, 0.3293, 0.0145], ["Ga", 0.1666, 0.6664, 0.0569], ["Ga", 0.3328, 0.0007, 0.0564], ["Ga", 0.1676, 0.1661, 0.0565], ["Ga", 0.3333, 0.5002, 0.0571], ["Ga", 0.4999, 0.833, 0.0562], ["Ga", 0.4991, 0.3325, 0.0566], ["Ga", 0.6662, 0.6667, 0.0571], ["Ga", 0.8335, 0.9989, 0.057], ["Ga", 0.6662, 0.1658, 0.0567], ["Ga", 0.8333, 0.4994, 0.0576], ["Ga", 0.0008, 0.834, 0.0574], ["Ga", 0.0003, 0.3329, 0.0572], ["N", 0.0, 0.5, 0.0711], ["N", 0.1667, 0.8333, 0.0711], ["N", 0.0, 0.0, 0.0711], ["N", 0.1667, 0.3333, 0.0711], ["N", 0.3333, 0.6667, 0.0711], ["N", 0.3333, 0.1667, 0.0711], ["N", 0.5, 0.5, 0.0711], ["N", 0.6667, 0.8333, 0.0711], ["N", 0.5, 0.0, 0.0711], ["N", 0.6667, 0.3333, 0.0711], ["N", 0.8333, 0.6667, 0.0711], ["N", 0.8333, 0.1667, 0.0711], ["Ga", 0.0, 0.5, 0.114], ["Ga", 0.1667, 0.8333, 0.114], ["Ga", 0.0, 0.0, 0.114], ["Ga", 0.1667, 0.3333, 0.114], ["Ga", 0.3333, 0.6667, 0.114], ["Ga", 0.3333, 0.1667, 0.114], ["Ga", 0.5, 0.5, 0.114], ["Ga", 0.6667, 0.8333, 0.114], ["Ga", 0.5, 0.0, 0.114], ["Ga", 0.6667, 0.3333, 0.114], ["Ga", 0.8333, 0.6667, 0.114], ["Ga", 0.8333, 0.1667, 0.114], ["N", 0.1667, 0.6667, 0.1281], ["N", 0.3333, 1.0, 0.1281], ["N", 0.1667, 0.1667, 0.1281], ["N", 0.3333, 0.5, 0.1281], ["N", 0.5, 0.8333, 0.1281], ["N", 0.5, 0.3333, 0.1281], ["N", 0.6667, 0.6667, 0.1281], ["N", 0.8333, 1.0, 0.1281], ["N", 0.6667, 0.1667, 0.1281], ["N", 0.8333, 0.5, 0.1281], ["N", 0.0, 0.8333, 0.1281], ["N", 1.0, 0.3333, 0.1281], ["Ga", 0.1667, 0.6667, 0.171], ["Ga", 0.3333, 1.0, 0.171], ["Ga", 0.1667, 0.1667, 0.171], ["Ga", 0.3333, 0.5, 0.171], ["Ga", 0.5, 0.8333, 0.171], ["Ga", 0.5, 0.3333, 0.171], ["Ga", 0.6667, 0.6667, 0.171], ["Ga", 0.8333, 1.0, 0.171], ["Ga", 0.6667, 0.1667, 0.171], ["Ga", 0.8333, 0.5, 0.171], ["Ga", 0.0, 0.8333, 0.171], ["Ga", 1.0, 0.3333, 0.171], ["N", 0.0, 0.5, 0.1851], ["N", 0.1667, 0.8333, 0.1851], ["N", 0.0, 0.0, 0.1851], ["N", 0.1667, 0.3333, 0.1851], ["N", 0.3333, 0.6667, 0.1851], ["N", 0.3333, 0.1667, 0.1851], ["N", 0.5, 0.5, 0.1851], ["N", 0.6667, 0.8333, 0.1851], ["N", 0.5, 0.0, 0.1851], ["N", 0.6667, 0.3333, 0.1851], ["N", 0.8333, 0.6667, 0.1851], ["N", 0.8333, 0.1667, 0.1851], ["Ga", 0.0, 0.5, 0.228], ["Ga", 0.1667, 0.8333, 0.228], ["Ga", 0.0, 0.0, 0.228], ["Ga", 0.1667, 0.3333, 0.228], ["Ga", 0.3333, 0.6667, 0.228], ["Ga", 0.3333, 0.1667, 0.228], ["Ga", 0.5, 0.5, 0.228], ["Ga", 0.6667, 0.8333, 0.228], ["Ga", 0.5, 0.0, 0.228], ["Ga", 0.6667, 0.3333, 0.228], ["Ga", 0.8333, 0.6667, 0.228], ["Ga", 0.8333, 0.1667, 0.228], ["N", 0.1667, 0.6667, 0.2421], ["N", 0.3333, 1.0, 0.2421], ["N", 0.1667, 0.1667, 0.2421], ["N", 0.3333, 0.5, 0.2421], ["N", 0.5, 0.8333, 0.2421], ["N", 0.5, 0.3333, 0.2421], ["N", 0.6667, 0.6667, 0.2421], ["N", 0.8333, 1.0, 0.2421], ["N", 0.6667, 0.1667, 0.2421], ["N", 0.8333, 0.5, 0.2421], ["N", 0.0, 0.8333, 0.2421], ["N", 1.0, 0.3333, 0.2421], ["H", 0.3333, 1.0, 0.2644], ["H", 0.1667, 0.1667, 0.2644], ["H", 0.3333, 0.5, 0.2644], ["H", 0.5, 0.8333, 0.2644], ["H", 0.6667, 0.6667, 0.2644], ["H", 0.6667, 0.1667, 0.2644], ["H", 0.8333, 0.5, 0.2644], ["H", 0.0, 0.8333, 0.2644], ["H", 1.0, 0.3333, 0.2644], ["N", 0.0197, 0.5189, 0.6575], ["O", 0.0046, 0.1626, 0.9188], ["Ti", 0.0674, 0.1338, 0.8354], ["Ti", 0.3111, 0.9965, 0.6742], ["O", 0.1693, 0.572, 0.8649], ["O", 0.2019, 0.0472, 0.7394], ["O", 0.9982, 0.4537, 0.8161], ["O", 0.7392, 0.6568, 0.7136], ["Ti", 0.1674, 0.6655, 0.9323], ["O", 0.9985, 0.7347, 0.8643], ["O", 0.274, 0.935, 0.7821], ["O", 0.4851, 0.6177, 0.9144], ["Ti", 0.5587, 0.7582, 0.8], ["O", 0.1465, 0.8077, 0.9596], ["Ti", 0.3425, 0.4285, 0.8158], ["O", 0.7577, 0.1742, 0.8512], ["O", 0.958, 0.9481, 0.8638], ["O", 0.49, 0.157, 0.9118], ["O", 0.5898, 0.7107, 0.7613], ["O", 0.8781, 0.3013, 0.9095], ["O", 0.891, 0.062, 0.8174], ["O", 0.1617, 0.9884, 0.9125], ["O", 0.1596, 0.8421, 0.6536], ["O", 0.1294, 0.6098, 0.7622], ["O", 0.836, 0.8059, 0.9183], ["Ti", 0.0589, 0.6097, 0.8449], ["N", 0.2057, 0.3616, 0.657], ["Ti", 0.8329, 0.9724, 0.935], ["O", 0.2827, 0.3386, 0.9115], ["O", 0.3865, 0.4424, 0.7548], ["O", 0.4875, 0.5119, 0.9602], ["Ti", 0.1962, 0.4198, 0.8784], ["O", 0.8559, 0.1501, 0.9611], ["N", 0.6824, 0.4944, 0.9165], ["N", 0.8685, 0.53, 0.7019], ["O", 0.9697, 0.9766, 0.6515], ["O", 0.5176, 0.4125, 0.7065], ["O", 0.5245, 0.1832, 0.7611], ["Ti", 0.0224, 0.9419, 0.7336], ["Ti", 0.8233, 0.5734, 0.882], ["N", 0.4678, 0.0101, 0.6583], ["Al", 0.8251, 0.3342, 0.8298], ["N", 0.5027, 0.0925, 0.8191], ["O", 0.1692, 0.7268, 0.7037], ["Al", 0.3269, 0.4984, 0.9387], ["O", 0.9966, 0.7747, 0.7547], ["Ti", 0.6402, 0.049, 0.819], ["N", 0.0442, 0.2573, 0.8631], ["Ti", 0.7262, 0.2407, 0.752], ["O", 0.2178, 0.1349, 0.8586], ["Ti", 0.3445, 0.9038, 0.8216], ["Ti", 0.8676, 0.1703, 0.8837], ["O", 0.9003, 0.9966, 0.7055], ["Ti", 0.633, 0.639, 0.9315], ["O", 0.9681, 0.4641, 0.9602], ["Al", 0.2389, 0.6761, 0.732], ["O", 0.4937, 0.8618, 0.8266], ["O", 0.7014, 0.2313, 0.7087], ["Ti", 0.5296, 0.2612, 0.8007], ["Ti", 0.8576, 0.8549, 0.6757], ["O", 0.3855, 0.6023, 0.8021], ["O", 0.1596, 0.7351, 0.8152], ["Ti", 0.1433, 0.9618, 0.8688], ["O", 0.9796, 0.6287, 0.9188], ["Ti", 0.5688, 0.8408, 0.7374], ["Ti", 0.8444, 0.0648, 0.7784], ["Ti", 0.2218, 0.3773, 0.7377], ["O", 0.4052, 0.032, 0.712], ["Al", 0.5664, 0.0713, 0.6926], ["O", 0.2971, 0.6317, 0.9594], ["O", 0.085, 0.3372, 0.7654], ["Ti", 0.9992, 0.835, 0.9387], ["Ti", 0.5606, 0.5563, 0.7367], ["O", 0.6402, 0.9737, 0.7068], ["Al", 0.0782, 0.813, 0.7924], ["O", 0.3463, 0.6537, 0.6581], ["O", 0.1857, 0.2558, 0.8086], ["N", 0.7319, 0.6087, 0.8536], ["O", 0.7058, 0.7562, 0.816], ["O", 0.6795, 0.3528, 0.9604], ["Ti", 0.0114, 0.444, 0.7758], ["N", 0.8365, 0.1635, 0.7429], ["O", 0.6721, 0.8114, 0.6576], ["Ti", 0.9901, 0.3073, 0.9395], ["O", 0.2247, 0.2671, 0.71], ["O", 0.8544, 0.4299, 0.755], ["Ti", 0.8458, 0.6051, 0.7388], ["O", 0.1674, 0.4864, 0.9181], ["N", 0.645, 0.947, 0.7793], ["N", 0.0096, 0.9858, 0.9581], ["O", 0.2423, 0.5312, 0.7156], ["O", 0.6888, 0.8308, 0.9584], ["O", 0.8008, 0.1738, 0.6608], ["Ti", 0.1544, 0.4715, 0.6765], ["Al", 0.5065, 0.6715, 0.6713], ["Ti", 0.0274, 0.6867, 0.6798], ["O", 0.8989, 0.6785, 0.8071], ["O", 0.3996, 0.8122, 0.7431], ["N", 0.4952, 0.4085, 0.8098], ["O", 0.5229, 0.6852, 0.71], ["Al", 0.544, 0.3105, 0.9334], ["O", 0.1746, 0.332, 0.9602], ["Al", 0.354, 0.0397, 0.7497], ["O", 0.8724, 0.4605, 0.8609], ["Ti", 0.3624, 0.0084, 0.9311], ["O", 0.2853, 0.8154, 0.9141], ["N", 0.7058, 0.3802, 0.8112], ["Ti", 0.881, 0.8002, 0.8371], ["Ti", 0.6707, 0.5079, 0.6786], ["O", 0.7884, 0.2143, 0.7944], ["O", 0.4611, 0.9935, 0.9598], ["O", 0.9911, 0.3275, 0.6976], ["N", 0.5127, 0.5115, 0.6578], ["Ti", 0.8432, 0.3764, 0.6786], ["O", 0.9957, 0.8324, 0.6986], ["O", 0.7573, 0.0002, 0.9022], ["Ti", 0.6957, 0.5453, 0.8138], ["O", 0.9297, 0.977, 0.7621], ["O", 0.6856, 0.5339, 0.7617], ["Al", 0.8333, 0.5097, 0.9438], ["O", 0.85, 0.6629, 0.9627], ["Ti", 0.1946, 0.1764, 0.9319], ["Ti", 0.8506, 0.1357, 0.7029], ["N", 0.6944, 0.3755, 0.6574], ["O", 0.339, 0.4584, 0.8551], ["N", 0.3496, 0.1868, 0.9539], ["O", 0.836, 0.679, 0.6563], ["N", 0.3241, 0.1662, 0.6591], ["O", 0.2831, 0.9252, 0.8562], ["Ti", 0.3457, 0.3258, 0.6773], ["O", 0.0635, 0.9296, 0.8186]]}, "definitions": "The barrier for holes is the channel's valence edge less the insulator's, and that for electrons is the insulator's conduction edge less the channel's. By our own rule, the glass's valence edge passes over one filled level for every 20 anions, which in oxides usually puts it 0.2 to 0.7 eV under the highest, and with nitrogen can put it further. Its conduction edge passes over up to as many empty levels that are spread over fewer than ten atoms.", "run_times": ["r²SCAN and HSE06 on the channel's crystal (4 atoms): 11 s on 16 vCPUs (Intel Xeon).", "melt, quench and vibrations of the glass with PET-MAD, 6 runs (109 atoms): 1,982 to 2,164 s each on 4 vCPUs (AMD EPYC).", "r²SCAN relaxation of the glass in the DFT code, 6 runs (109 atoms): 242 to 637 s each on 16 vCPUs (AMD EPYC).", "levels of the glass in the DFT code, once with HSE06 and twice with dielectric-dependent PBE0, 6 runs (109 atoms): 271 to 1,607 s each on 16 vCPUs (AMD EPYC, Intel Xeon).", "melt and quench of the insulator on the channel with PET-MAD, 10 runs (299 atoms): 1,176 to 2,366 s each on 16 vCPUs (AMD EPYC).", "r²SCAN relaxation of the stack in the DFT code, 10 runs (389 atoms): 447 to 1,039 s each on 16 vCPUs (AMD EPYC, Intel Xeon)."]}